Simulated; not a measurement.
{"formula": "Sm2Si2O7", "space_group": "P2_1/c", "property": "effective masses", "method": {"name": "r²SCAN without spin–orbit coupling or phonons, as the bare bands' conductivity masses, averaged over each edge's carriers at 300 K", "program": "Our DFT code and BoltzTraP2 26.3.1"}, "notes": ["A carrier's mass is the harmonic mean over directions.", "The distance to the next band is the least at one k-point, among the states within 0.1 eV of the edge.", "Real 4f levels, which are left out, can lie within the gap, and then take the place of a band edge.", "Coordinates of k are in the reciprocal axes of the conventional cell.", "The remaining notes are on the crystal's structure and ground state.", "The measured crystal that matches it was made under high pressure, and may be only metastable at normal pressure.", "Sm is calculated as trivalent, with its 4f electrons held in the core, so their moment and levels are left out. Its PAW file is pslibrary's, regenerated with an added f projector that was set by agreement with VASP.", "Sm's empty 4f level may really lie below the conduction band, and narrow the gap.", "The gap in r²SCAN is usually too narrow, unless a real 4f level lies inside it."], "caution": "Some of these results are doubtful; see the notes after them.", "values": {"electron_mass_mₑ": 2.2, "electron_masses_by_direction_mₑ": {"along b": 1.1, "at 6° from the normal to the bc plane": 4.5, "at 6° from c": 5.8}, "electron_density_of_states_mass_mₑ": 2.6, "effective_density_of_conduction_states_at_300_K_per_cm3": 1.1e+20, "conduction_bottom_at": "zone-boundary point k = (0.5, 0, 0)", "distance_to_the_next_conduction_band_eV": 0.0, "hole_mass_mₑ": 4.1, "hole_masses_by_direction_mₑ": {"at 18° from a": 2.4, "at 18° from the normal to the ab plane": 5.9, "along b": 7.1}, "hole_density_of_states_mass_mₑ": 4.0, "effective_density_of_valence_states_at_300_K_per_cm3": 2e+20, "valence_top_at": "zone-boundary point k = (0.5, 0, 0)", "distance_to_the_next_valence_band_eV": 0.0}, "structure": {"cell": {"a": 6.598, "b": 6.68, "c": 12.616, "beta": 107.96}, "sites": [["Sm", "4e", 0.029, 0.107, 0.3616], ["Sm", "4e", 0.355, 0.1832, 0.1565], ["Si", "4e", 0.2075, 0.5746, 0.3909], ["Si", "4e", 0.396, 0.6746, 0.085], ["O", "4e", 0.0026, 0.7198, 0.3339], ["O", "4e", 0.1617, 0.1084, 0.9621], ["O", "4e", 0.2234, 0.009, 0.5488], ["O", "4e", 0.2932, 0.5054, 0.2891], ["O", "4e", 0.2965, 0.6703, 0.654], ["O", "4e", 0.3772, 0.0863, 0.3424], ["O", "4e", 0.4051, 0.7148, 0.4691]], "relaxed_in": "r²SCAN", "starting_structure": "a measured one from the Crystallography Open Database"}, "ground_state": {"method": "r²SCAN", "program": "our DFT code", "energy_above_hull_meV_per_atom": 0, "magnetic_order_without_4f_moments": "none"}, "notes_on_the_results": {"on_the_method": {"known_error": "We have no test on bands as narrow as its holes', whose masses depend strongly on the functional, and whose real carriers often hop as small polarons."}}, "run_times": {"this_property": ["Our DFT code, r²SCAN single point with band energies, 5 runs (44 atoms, 24 k-points): from 34 s (bands at 38 k-points) to 72 s (bands at 255 k-points) on 16 vCPUs, summing to 3.8 min.", "BoltzTraP2, band interpolation and Boltzmann transport (44 atoms, 10 bands, 463 irreducible k-points): 4 s on 4 vCPUs (Intel Xeon).", "Together these used 61 vCPU-minutes."]}}